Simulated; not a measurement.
{"formula": "KCu3P3O8F6", "space_group": "C2/c", "property": "refractive index and optical absorption", "method": {"name": "r²SCAN by independent particles, moved to HSE06's gap, without excitons, local fields, phonons or spin–orbit coupling", "program": "dft", "known_error": "We have no test on magnets, and in our tests on 54 other crystals with direct gaps over 1.2 eV, it missed the refractive index measured below the gap by 3% on average."}, "notes": ["The onsets share the error of HSE06's gap. In our tests on nine magnetic oxides of copper, HSE06's gap was always wider than the measured one, by 1.4 eV on average.", "The remaining notes are on the crystal's structure and ground state.", "r²SCAN can choose the wrong magnetic order, or give one to a crystal that really has none."], "caution": "Some of these results are doubtful; see the notes after them.", "values": {"refractive_index_at_long_wavelengths": 1.53, "electronic_permittivity": 2.35, "refractive_index_at_589_nm": 1.55, "refractive_index_at_589_nm_by_polarisation": {"perpendicular to the ab plane": 1.54, "along b": 1.55, "along a": 1.56}, "birefringence_at_long_wavelengths": 0.017, "birefringence_at_589_nm": 0.017, "abbe_number": 51, "onset_of_direct_absorption_at_1_per_μm_eV": 4.5, "onset_above_band_gap_eV": 0.23, "onset_of_direct_absorption_at_10_per_μm_eV": 4.85, "direct_absorption_at_589_nm_per_μm": 0, "efficiency_of_an_ideal_solar_cell_0.5_μm_thick_by_direct_absorption_percent": 0.0}, "structure": {"cell": {"a": 18.95, "b": 7.672, "c": 7.739, "beta": 102.45}, "sites": [["K", "4e", 0, 0.1753, 0.25], ["Cu", "4c", 0.25, 0.25, 0], ["Cu", "8f", 0.1638, 0.4714, 0.3167], ["P", "4e", 0, 0.6264, 0.25], ["P", "8f", 0.1733, 0.1766, 0.5914], ["O", "8f", 0.0611, 0.4727, 0.7082], ["O", "8f", 0.1318, 0.2691, 0.4288], ["O", "8f", 0.1947, 0.2945, 0.7533], ["O", "8f", 0.2336, 0.06, 0.5634], ["F", "8f", 0.0269, 0.2391, 0.9007], ["F", "8f", 0.1137, 0.0505, 0.6378], ["F", "8f", 0.171, 0.3472, 0.0727]], "relaxed_in": "r²SCAN", "starting_structure": "a calculated one from the Materials Project"}, "ground_state": {"method": "r²SCAN", "program": "dft", "energy_above_hull_meV_per_atom": 22, "magnetic_order": "ferromagnetic", "kind_of_order_is_decided_in_this_method": false}, "notes_on_the_results": {"notes": ["Every transition is moved up by 3.22 eV, which makes the least direct gap 4.27 eV, as in HSE06. That is also its band gap.", "The transition across r²SCAN's least direct gap, at Γ, is forbidden or nearly so: its Kane energy 2|p|²/m is under 0.01 eV. No transition at that point up to 3.0 eV higher has a mean Kane energy of 1 eV.", "Some polarisation reaches 1 per μm at 4.48 eV, and at 4.71 eV all of them do, a spread of 0.23 eV. The first polarisation lies along b and the last at 24° from a, 90° apart.", "Up to 11 eV, the mean ε₂, smoothed by 0.1 eV, has peaks of 0.74 at 4.9 eV, 0.48 at 6.1 eV, 0.76 at 7.7 eV and 0.71 at 9.2 eV.", "The shift exceeds the gap that it corrects, so the strength of the absorption near the edge is uncertain. Where that absorption is strong, the index is uncertain too, even at long wavelengths. In a magnet one shift for all transitions is crude, and those within an ion's own shell, which colour many such crystals, are missing.", "The remaining notes are on the crystal's structure and ground state.", "The magnetic order is undecided, since the lowest states are too close to rank with confidence.", "Without a U, the gap in r²SCAN of a compound with moments on an open d shell can be several times too narrow."]}, "run_times": {"this_property": ["HSE06 single point with band energies (42 atoms, 15 k-points, bands at 5 k-points, spin-polarised): 77 s on 32 vCPUs (AMD EPYC).", "r²SCAN single point with independent-particle optics (42 atoms, 100 k-points, 294 bands, k·p interpolation between the k-points, spin-polarised): 2.6 min on 16 vCPUs (AMD EPYC).", "r²SCAN single point with independent-particle optics (42 atoms, 100 k-points, 1 k-point for the optics, 53 empty bands, spin-polarised): 2.2 min on 16 vCPUs (AMD EPYC).", "Together these used 2.0 vCPU-hours."]}}